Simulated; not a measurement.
{"formula": "NbVNi2", "space_group": "P4/mmm", "property": "plasma frequency and Fermi velocity", "method": {"name": "r²SCAN", "program": "The DFT code and BoltzTraP2 26.3.1", "known_error": "In our tests on 28 metals, its plasma frequencies missed the measured ones by 13% in the median and were mostly too high, most of all in the magnets Fe and FeSn, at 1.7 and 2.6 times the measured."}, "notes": ["BoltzTraP2 interpolated the bands from 360 irreducible k-points. The sums over the Fermi surface are at 300 K, without spin–orbit coupling. The plasma frequency is Drude's, unscreened. All electrons are taken to have one mean free path λ, which isn't calculated. Correlations that make electrons heavier are left out."], "structure": {"cell": {"a": 3.68, "c": 3.788}, "sites": [["Nb", "1a", 0, 0, 0], ["V", "1c", 0.5, 0.5, 0], ["Ni", "2e", 0, 0.5, 0.5]], "relaxed_in": "r²SCAN", "starting_structure": "a calculated one from the Alexandria database"}, "values": {"plasma_frequency_eV": 5.91, "rms_fermi_velocity_1e5_m_per_s": 4.27, "resistivity_times_mean_free_path_1e-16_ohm_m2": 6.77, "lowest_plasma_frequency_eV": 5.85, "highest_plasma_frequency_eV": 6.01, "resistivity_times_mean_free_path_along_best_axis_1e-16_ohm_m2": 6.59, "resistivity_times_mean_free_path_along_worst_axis_1e-16_ohm_m2": 6.86}, "ground_state": {"method": "r²SCAN", "program": "dft", "energy_above_hull_meV_per_atom": 89, "magnetic_order": "none"}, "notes_on_the_results": {"notes": ["The plasma frequency is 5.85 eV in the ab plane and 6.01 along c, with a root mean square of 5.91. On their own k-mesh, these sums have 0.94 states per eV and atom at the Fermi level.", "The resistivity times λ is 6.86 × 10⁻¹⁶ Ω m² in the ab plane and 6.59 along c, with a harmonic mean of 6.77."]}, "run_times": {"this_property": ["r²SCAN single point with band energies, 3 runs (4 atoms, 864 k-points): from 13 s (bands at 144 k-points) to 27 s (bands at 320 k-points) on 4 vCPUs (Intel Xeon), summing to 55 s.", "BoltzTraP2, band interpolation and Boltzmann transport, 2 runs (4 atoms, 6 bands): 10 s (144 irreducible k-points) and 11 s (360 irreducible k-points) on 4 vCPUs (AMD EPYC).", "Together these used 5.1 vCPU-minutes."]}}